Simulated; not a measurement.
{"formula": "K4ZnAs2", "space_group": "R-3m", "property": "point defect", "of": {"defect": "interstitial Zn"}, "method": {"name": "HSE06 supercell at one k-point, with the atoms held where r²SCAN+rVV10 left them after a search in PBEsol, and corrected for its size", "program": "VASP 6.6.1, with our DFT code for the band gap and the permittivities, and pydefect 0.10.1 for the correction"}, "notes": ["Charges from +2 to 0 were calculated, in a supercell of 56 atoms whose images lie 11.4 Å apart. There, at one mean-value k-point, away from Γ, VASP relaxed seven defect structures with PBEsol, and then, with r²SCAN+rVV10, the best at each charge that the defect held. A relaxation stops, often at its first step in the second functional, once it is predicted to gain under 4 meV more in the first or 8 meV in the second, and that gain is counted. One that runs out of steps may have up to 50 meV left. The size correction (after Kumagai and Oba) uses a static permittivity of 6.4 to 10.3 by axis.", "The remaining notes are on the crystal's structure and ground state.", "The gap in r²SCAN+rVV10 is typically 20 to 30% too narrow, by our tests."], "caution": "Some of these results are doubtful; see the notes after them.", "structure": {"cell": {"a": 5.69, "c": 26.706}, "sites": [["K", "6c", 0, 0, 0.2085], ["K", "6c", 0, 0, 0.3829], ["Zn", "3a", 0, 0, 0], ["As", "6c", 0, 0, 0.0854]], "relaxed_in": "r²SCAN+rVV10", "starting_structure": "a measured one from the Crystallography Open Database"}, "values": {"host_band_gap_eV": 1.43, "stable_charges": null, "transition_levels": [{"charges": "+2/0", "above_valence_band_eV": null, "below_conduction_band_eV": null}]}, "ground_state": {"method": "r²SCAN+rVV10", "program": "our DFT code", "energy_above_hull_meV_per_atom": 0, "magnetic_order": "none"}, "notes_on_the_results": {"notes": ["VASP then ran HSE06 on two of the defect's structures and on the perfect cell, with the atoms held. Those are the states that were stable in r²SCAN or might become so, and the hybrid hasn't tested any other charge. The valence-band top is the perfect cell's highest level, moved by r²SCAN's step from its k-point to the true top, and the gap of 1.4 eV is HSE06's by our DFT code.", "As the Fermi level rises through the gap, the defect's charge seems to go from +2 to 0. (+2/0) isn't settled: at a charge of +1, the search for a trapped electron found only one that has at most a quarter of its orbital on any one atom, and whose depth this method can't give. Such a carrier can still be a small polaron that one atom shares with its neighbours. By r²SCAN or r²SCAN+rVV10, with the self-interaction taken out, most that we examined had over two thirds of their orbital on seven atoms. Whatever that state's energy, the charges +2 and 0 cross 0.59 eV above the valence-band top and 0.84 eV below the conduction-band bottom. The charge of 0 may not be stable at all, since the state at a charge of +1 may lie lower. No negative state was found to be stable in the gap.", "Counting from the valence-band top, the study from r²SCAN+rVV10's energies, in the same gap, has (+2/0) unsettled at 0.48 eV.", "At a charge of +2, it has 2 As at 2.34 Å, and one K atom has moved 2.3 Å away from it. At a charge of 0, it has 8 K at 3.34 to 3.57 Å and 4 As at 3.75 to 3.94 Å.", "No run was made at a negative charge, since the search stops where PBEsol shows no level of the defect's own for more electrons, so such a state isn't ruled out.", "Only its likeliest places were calculated, so a lower one may have been missed. At a charge of +2 it has pushed one K so far that it may have taken that atom's site, and left that atom as the interstitial. The two may then cost less apart. Only the nearest neighbours are listed, so longer bonds may be left out."], "on_the_method": {"known_error": "This sort of defect wasn't checked systematically, but donors' levels deeper than 0.1 eV were 0.3 eV from measured ones on average, and anion vacancies' 0.5 eV."}}, "run_times": {"this_property": ["Our DFT code, r²SCAN single point, 2 runs (7 atoms): 5 s (32 k-points) and 8 s (196 k-points) on 4 vCPUs (AMD EPYC).", "Our DFT code, r²SCAN single point with band energies, 3 runs (7 atoms, 32 k-points): from 6 s (bands at 12 k-points) to 10 s (bands at 47 k-points) on 4 vCPUs (AMD EPYC), summing to 23 s.", "Our DFT code, HSE06 single point (7 atoms, 64 k-points): 46 s on 16 vCPUs (AMD EPYC).", "Our DFT code, r²SCAN single point with band energies (7 atoms, 108 k-points, bands at 4 k-points): 6 s on 4 vCPUs (AMD EPYC).", "Our DFT code, r²SCAN DFPT Γ-point phonons, permittivity and Born charges with their ground state (7 atoms, 108 k-points, further k-points of its own for the field's response): 30 s on 16 vCPUs (AMD EPYC).", "pydefect, finite-size charge corrections, 14 runs: 2 to 4 s each on 4 vCPUs, summing to 32 s.", "Its runs, timed or not, include those on the perfect crystal, and the semilocal search for the defect's structures."]}}